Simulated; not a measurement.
{"film": "amorphous SrTiO₃", "guest": "Ni", "charge": "+2", "method": "Plane-wave PAW DFT in our DFT code, at Γ, in fixed periodic cells with one added atom of the guest. Many starts were proposed by a learned potential, and r²SCAN found every structure here, with a cutoff of 330 eV, coarse grids and a held total spin. Energies are single points at those structures, with a free spin and the program's search for lower electronic states, in r²SCAN, r²SCAN+rVV10 and PBEsol at 570 eV, and in HSE06 and DD-PBE0 at 510 eV. (The cutoffs are smooth, and the program's warnings quote their upper ends, 10% higher.) Another method may prefer another site, spin or path than r²SCAN's. DD-PBE0 is PBE0 with 1/ε∞ of exact exchange, here 0.26. A full shell with a wide gap was tested for a magnetic state only in r²SCAN. There is no spin–orbit coupling, and no thermal or zero-point term. A cell's highest filled and lowest empty Kohn–Sham levels are given where they lie at the guest, shifted for its images, which can put them outside the gap.", "cells": "The film is modelled by 6 periodic cells, with no surface, which were chosen from 8 for a low energy and a wide gap. First the learned potential PET-MAD-S 1.6 quenched them from the melt at a median rate of about 60 K/ps, with springs to keep hot anions from pairing. r²SCAN, in an earlier build of our DFT code, then aged each by keeping whichever of over 100 local disturbances lowered it, and r²SCAN+rVV10 relaxed it to zero stress. This record uses 2 of them.", "check_against_measurements": "This film and charge haven't been checked. In the method's main check, which it missed, singly charged ions' barriers in SiO₂ and As₂Se₃ were about a quarter too low. Six looser comparisons were from 56% too low to 31% too high, and four disputed or doubtful measurements were missed by factors of 2 to 9.", "known_errors": "Cells' barriers scatter by a median 21% of their mean. A missed chain leaves a barrier too high, and a missed site too low. Searched twice as hard from another seed, 11 barriers under 2.8 eV moved by a mean of 7% (37% at worst). Higher ones are usually too high: 11 moved by a mean of 12% (39% at worst), mostly downwards. The RPA, at r²SCAN's structures, differed from 113 full shells' barriers by a mean of 4%, and VASP's r²SCAN from 14 barriers by 1%. In cells four times as large, 9 barriers at charge +1 moved by a mean of 1.4%, and 3 other saddles weren't found again. Real films have rarer and deeper traps, and other defects, than a few small cells do.", "film_alone": {"atoms_in_a_cell": {"O": 63, "Sr": 21, "Ti": 21}, "density_g_per_cm3": 4.22, "r²SCAN_permittivity_at_Γ_as_a_median_of_three_cells": {"static": 15.32, "optical": 3.8}, "gap_at_Γ_eV": {"r²SCAN": 3.57, "r²SCAN+rVV10": 3.56, "PBEsol": 3.17, "HSE06": 4.8, "DD-PBE0": 5.67}}, "definitions": "A cell's barrier is the highest top on the lowest chain of hops found that takes the guest from its lowest site to a site at least 10 Å away, and counts from the lowest site. The search, in r²SCAN, pulled the guest from the low sites in many directions, ran elastic bands between some of them, converged the saddles that mattered, and relaxed to both sides of each. The other methods were run only at the first site and r²SCAN's one or two highest tops, so they can miss their own highest. It's that atom's own barrier, with no field and no other defect. The charge is the whole cell's, and the barrier has no correction for its images. The film's strain energy is that of its atoms as they stand, with the guest taken away, over the untouched film. Its lasting change compares the last site with the first, each emptied and relaxed. Two of the film's atoms count as bonded up to 0.33 Å over their covalent radii's sum, unless both are Si, Ge, B or P and they share two or more N, O or C neighbours. A bond is listed as broken or made only if their distance also changes by over 0.5 Å, and a metal's contacts with metals, Si or Ge aren't listed.", "this_charge's_mean_energy_over_the_stablest_at_mid-gap_eV": {"r²SCAN": 0.0, "HSE06": 0.0}, "mean_barrier_eV": {"r²SCAN": 2.14, "r²SCAN+rVV10": 2.13, "PBEsol": 2.07, "HSE06": 2.2, "DD-PBE0": 2.22}, "methods_spread_percent_of_r²SCAN's": 7, "methods_agree_on_the_cells'_order": true, "rates": {"about": "log₁₀ of the rate a second of such a move, from each method's mean barrier, with an assumed prefactor of 10¹³ a second, no field, and the film and the charge unchanged. An error of 0.2 eV is 1.5 powers of ten at 400 °C.", "100 °C": {"r²SCAN": -15.9, "r²SCAN+rVV10": -15.8, "PBEsol": -15.0, "HSE06": -16.7, "DD-PBE0": -17.0, "r²SCAN's_slowest_and_fastest_cells": [-16.1, -15.7]}, "400 °C": {"r²SCAN": -3.0, "r²SCAN+rVV10": -2.9, "PBEsol": -2.5, "HSE06": -3.5, "DD-PBE0": -3.6, "r²SCAN's_slowest_and_fastest_cells": [-3.1, -2.9]}}, "by_cell": {"cell 1": {"search": "5 paths that a learned potential proposed, 171 pulls and 10 bands met 125 sites and 28 converged saddles, in 8,042 force calls, of which the last 3,723 gained little or nothing.", "barrier_eV": {"r²SCAN": 2.16, "r²SCAN+rVV10": 2.15, "PBEsol": 2.3, "HSE06": 2.21, "DD-PBE0": 2.24}, "r²SCAN": {"lowest_site": {"film's_bonds_changed": {"broken": {"Sr–O": 1}, "made": {"Sr–O": 1}}, "neighbours_Å": "O 1.88, O 1.92, O 2.03, O 2.04", "guest's_Bader_charge_e": 1.16, "cell's_moment_μB": 2.0, "guest's_Hirshfeld_moment_μB": 1.61, "highest_filled_level": {"over_the_film's_valence_edge_eV": 0.41, "share_on_the_guest": 0.59}, "lowest_empty_level": {"over_the_film's_valence_edge_eV": 2.33, "share_on_the_guest": 0.76}, "film's_strain_energy_eV": 2.96, "atoms_within_3.6_Å_of_the_guest_xyz": "O 0.37 1.37 -1.23; O 1.06 -1.02 1.22; O -1.27 0.27 1.56; O -0.66 -1.43 -1.29; Ti 0.03 -0.63 2.73; Sr -1.98 2.13 0.23; Ti -2.16 -0.64 -2.08; Sr 0.96 -0.54 -2.98; Ti 2.00 2.42 -0.73; O 1.58 2.67 0.96; Sr 1.41 -2.97 -0.21; O -3.18 0.38 -1.01; O 3.31 1.07 -0.77"}, "highest_top": {"distance_from_the_lowest_site_Å": 4.9, "film's_bonds_changed_since_then": {"broken": {"Sr–O": 8, "Ti–O": 2}, "made": {"Sr–O": 5}}, "neighbours_Å": "O 1.93, O 1.97, O 2.00", "guest's_Bader_charge_e": 1.22, "cell's_moment_μB": 2.0, "guest's_Hirshfeld_moment_μB": 1.67, "highest_filled_level": {"over_the_film's_valence_edge_eV": -0.27, "share_on_the_guest": 0.39}, "lowest_empty_level": {"over_the_film's_valence_edge_eV": 1.52, "share_on_the_guest": 0.8}, "film's_strain_energy_eV": 3.77, "atoms_within_3.6_Å_of_the_guest_xyz": "O 1.60 -0.75 -0.77; O -1.72 -0.90 0.32; O -0.49 1.84 -0.60; O -0.57 -0.84 -2.29; O 1.81 1.56 1.50; Ti 0.85 -2.18 -1.71; Ti -2.04 -1.55 -1.43; Sr 2.11 1.63 -1.23; O 1.05 -2.60 1.48; Sr -2.93 1.16 0.47; O -0.74 -3.03 -1.08"}, "hops": [{"top_eV": 2.14, "neighbours_at_the_top_Å": "O 1.76, O 1.79, O 2.30, O 2.42, Sr 3.57", "next_site_eV": 0.89, "neighbours_there_Å": "O 2.01, O 2.03, O 2.04, O 2.04, O 2.12, Sr 2.85, Sr 2.99", "guest_moves_Å": 4.5, "film's_largest_move_Å": 1.2, "lesser_sites_passed": 3}, {"top_eV": 1.5, "neighbours_at_the_top_Å": "O 1.89, O 1.90, O 2.04, Sr 2.83", "next_site_eV": 1.15, "neighbours_there_Å": "O 1.95, O 1.95, O 1.96, O 2.07", "guest_moves_Å": 1.9, "film's_largest_move_Å": 1.4, "lesser_sites_passed": 1}, {"top_eV": 1.77, "neighbours_at_the_top_Å": "O 1.86, O 1.88, O 1.88", "next_site_eV": 1.23, "neighbours_there_Å": "O 1.89, O 1.93, O 1.95, O 1.96", "guest_moves_Å": 1.5, "film's_largest_move_Å": 0.8}, {"top_eV": 2.16, "neighbours_at_the_top_Å": "O 1.93, O 1.97, O 2.00", "next_site_eV": 0.44, "neighbours_there_Å": "O 1.95, O 1.97, O 1.97, O 2.01", "guest_moves_Å": 4.8, "film's_largest_move_Å": 1.9, "lesser_sites_passed": 7}, {"top_eV": 1.29, "neighbours_at_the_top_Å": "O 1.95, O 2.09, O 2.13, O 2.16, O 2.19, Sr 2.92", "next_site_eV": 0.68, "neighbours_there_Å": "O 1.88, O 1.99, O 2.01, O 2.02, Sr 2.99", "guest_moves_Å": 4.0, "film's_largest_move_Å": 1.9, "lesser_sites_passed": 4}, {"top_eV": 1.38, "neighbours_at_the_top_Å": "O 1.92, O 2.01, O 2.02, O 2.35, O 2.42, Sr 2.83", "next_site_eV": 1.17, "neighbours_there_Å": "O 1.93, O 1.95, O 1.99, O 2.00, Sr 2.80", "guest_moves_Å": 2.3, "film's_largest_move_Å": 1.0, "lesser_sites_passed": 3}], "film's_bonds_changed_at_the_end": {"broken": {"Sr–O": 7, "Ti–O": 1}, "made": {"Sr–O": 7}}, "lasting_change_in_the_film_eV": 0.38}}, "cell 2": {"search": "6 paths that a learned potential proposed, 227 pulls and 9 bands met 94 sites and 22 converged saddles, in 7,293 force calls, of which the last 3,564 gained little or nothing.", "barrier_eV": {"r²SCAN": 2.13, "r²SCAN+rVV10": 2.12, "PBEsol": 1.83, "HSE06": 2.19, "DD-PBE0": 2.2}, "r²SCAN": {"lowest_site": {"film's_bonds_changed": "none", "neighbours_Å": "O 1.95, O 1.98, O 2.00, O 2.09, O 2.12", "guest's_Bader_charge_e": 1.22, "cell's_moment_μB": 2.0, "guest's_Hirshfeld_moment_μB": 1.61, "highest_filled_level": {"over_the_film's_valence_edge_eV": 0.04, "share_on_the_guest": 0.37}, "lowest_empty_level": {"over_the_film's_valence_edge_eV": 2.41, "share_on_the_guest": 0.7}, "film's_strain_energy_eV": 2.27, "atoms_within_3.6_Å_of_the_guest_xyz": "O 0.40 -1.47 -1.22; O -1.33 -1.09 0.98; O 1.45 -0.50 1.28; O 0.56 1.20 -1.62; O -0.62 1.29 1.57; Ti 0.04 -0.80 2.52; Ti 0.98 -0.40 -2.60; Ti -2.39 0.47 1.63; Sr -0.49 3.16 -0.01; O -2.98 1.31 0.04; Sr 3.50 -0.13 -0.18"}, "highest_top": {"distance_from_the_lowest_site_Å": 9.2, "film's_bonds_changed_since_then": {"broken": {"Sr–O": 3}, "made": {"Sr–O": 4}}, "neighbours_Å": "O 1.82, O 1.84, O 2.08, O 2.31, Sr 2.88, Sr 3.06", "guest's_Bader_charge_e": 1.11, "cell's_moment_μB": 2.0, "guest's_Hirshfeld_moment_μB": 1.53, "highest_filled_level": {"over_the_film's_valence_edge_eV": -0.23, "share_on_the_guest": 0.39}, "lowest_empty_level": {"over_the_film's_valence_edge_eV": 1.62, "share_on_the_guest": 0.69}, "film's_strain_energy_eV": 3.2, "atoms_within_3.6_Å_of_the_guest_xyz": "O -1.16 1.30 0.52; O 1.16 -1.32 0.54; O 1.78 0.96 -0.47; O -1.95 -1.04 -0.66; Ti 2.72 -0.77 -0.38; Sr 1.24 1.76 1.91; Ti -2.78 0.26 0.72; Sr 0.07 -2.59 -1.43; O -1.86 -0.87 2.15; O 0.17 -0.59 -2.99; Sr -1.79 1.00 -2.28; Ti 1.71 2.70 -1.37"}, "hops": [{"top_eV": 1.47, "neighbours_at_the_top_Å": "O 1.79, O 1.83, O 2.18, O 2.43", "next_site_eV": 0.92, "neighbours_there_Å": "O 1.88, O 1.93, O 2.01, O 2.04", "guest_moves_Å": 2.6, "film's_largest_move_Å": 1.0}, {"top_eV": 1.57, "top_is": "the highest point of a pull or a band, as no saddle converged", "neighbours_at_the_top_Å": "O 1.81, O 1.88, O 1.89, Sr 2.87, Sr 2.91", "next_site_eV": 1.38, "neighbours_there_Å": "O 1.94, O 1.96, O 1.99, O 2.04, Sr 2.88, Sr 2.91", "guest_moves_Å": 1.6, "film's_largest_move_Å": 0.6}, {"top_eV": 2.09, "neighbours_at_the_top_Å": "O 1.84, O 1.85, O 1.95, Sr 2.76, Sr 2.94", "next_site_eV": 0.51, "neighbours_there_Å": "O 2.00, O 2.02, O 2.04, O 2.09, O 2.14", "guest_moves_Å": 2.8, "film's_largest_move_Å": 0.5, "lesser_sites_passed": 1}, {"top_eV": 0.98, "neighbours_at_the_top_Å": "O 1.91, O 1.92, O 2.00, O 2.04", "next_site_eV": 0.8, "neighbours_there_Å": "O 1.94, O 1.97, O 2.06, O 2.08, O 2.09", "guest_moves_Å": 1.4, "film's_largest_move_Å": 1.0, "lesser_sites_passed": 2}, {"top_eV": 1.97, "neighbours_at_the_top_Å": "O 1.77, O 1.82, O 1.93", "next_site_eV": 1.52, "neighbours_there_Å": "O 1.95, O 2.02, O 2.04, O 2.04, O 2.05, Sr 2.91", "guest_moves_Å": 2.2, "film's_largest_move_Å": 0.7, "lesser_sites_passed": 1}, {"top_eV": 2.13, "neighbours_at_the_top_Å": "O 1.82, O 1.84, O 2.08, O 2.31, Sr 2.88, Sr 3.06", "next_site_eV": 1.03, "neighbours_there_Å": "O 1.86, O 1.91, O 1.99, O 2.04", "guest_moves_Å": 3.0, "film's_largest_move_Å": 0.8, "lesser_sites_passed": 2}], "film's_bonds_changed_at_the_end": {"broken": {"Sr–O": 2}, "made": {"Sr–O": 1}}, "lasting_change_in_the_film_eV": 0.0}}}, "run_times": ["further relaxations at one charge, in r²SCAN at the searches' cutoff, in our DFT code, 2 runs (106 atoms): 154 to 185 s each on one H100.", "a stretch of the search for hops, in r²SCAN at the searches' cutoff, in our DFT code, 4 runs (106 atoms): 1,013 to 1,129 s each on one H100.", "searches for saddles and their ends with a learned potential, and not DFT, 4 runs (106 atoms): 328 to 544 s each on one shared H100.", "saddles from proposed paths, in r²SCAN at the searches' cutoff, in our DFT code, 2 runs (106 atoms): 193 to 360 s each on one H100.", "bands that could complete a lower chain, in r²SCAN at the searches' cutoff, in our DFT code (106 atoms): 26 s on one H100.", "single points in r²SCAN, with the search for lower states, in our DFT code, 7 runs (105 to 106 atoms): 131 to 1,382 s each on 8 vCPUs (AMD EPYC 9755, Intel Xeon 6975P-C).", "single points in r²SCAN, then r²SCAN+rVV10, then PBEsol, with the search for lower states, in our DFT code, 6 runs (106 atoms): 299 to 643 s each on 8 vCPUs (AMD EPYC 9755).", "single points in HSE06, then DD-PBE0, with the search for lower states, in our DFT code, 6 runs (106 atoms): 36 to 63 s each on one H100.", "relaxations of the film with the guest taken out, in r²SCAN at the searches' cutoff, in our DFT code, 2 runs (105 atoms): 279 to 304 s each on 4 vCPUs (AMD EPYC 9755)."]}